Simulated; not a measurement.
{"material": "amorphous SiO₂/largely crystalline HfO₂ with an oxide layer of 50% V and 50% W", "family": "dipole layers between amorphous silica and largely crystalline hafnia", "design": {"dopant": "V", "codopant": "W", "share": 50}, "added_cations_1e14_per_cm2": {"V": 3.63, "W": 3.63}, "method": "Learned potentials made this structure. NEP89 quenched the two films, and PET-MAD relaxed them, and then, with every mass set to 25 u, melted the middle of the stack at 5000 K, held it at 3200 K for 4.5 ps, cooled it to 1400 K in 9 ps and then to 100 K, and relaxed it. r²SCAN at 500 eV (PAW, Γ point, dipole correction) then relaxed it for up to 12 steps, towards 0.12 eV/Å. Atoms tagged 0 stayed where the potentials put them, and those tagged 2 moved as one body. The undoped stacks' and crystalline oxides' values were calculated beforehand in the DFT code, with the same PAW files. A threshold shift is the vacuum step of a blank, which is the same stack with a layer of HfO₂, less this stack's. Each film's order is measured by the strongest Bragg peak of its outermost 12 cations, which is 1 in a perfect crystal. With only that many atoms, even a glass has a sizeable peak by chance. They are mostly atoms that are held during the melt, so either film can be less ordered nearer the layer. A cell counts only if a chain of bonds to oxygen joins the silica to the hafnia. By our own rule, a bond is within 1.25 times the sum of two covalent radii, or 3.1 Å for Ag, Cd, Hg, Tl, Pb, Bi and Po. This test wasn't applied to the blank's cells, or to those of the check against measurements.", "check_against_measurements": "This method missed its check: for six elements, differences between mean shifts were 0.32 V off, where 0.25 was allowed and predicting no change gives 0.44. That supports a large change's direction, and not its size. The other quantities are unchecked. No measured shift was compared for V. No measured shift was compared for W.", "limits": "There is no silicon channel, gate metal or fixed charge, and the layer was put at the interface by hand. The potentials have no explicit long-range electrostatics. PET-MAD's energies favour large dipoles more than r²SCAN's do, so it probably exaggerates differences between layers. The slab's free faces can set its gap. The melt's height is fixed by an assumed volume for each oxide, which the added thickness mostly repeats.", "zero_of_the_shifts": "The blank only adds HfO₂ to HfO₂, which should shift nothing, yet its vacuum step lies 0.26 ± 0.05 V from that of the stack with no layer, for an unknown cause. So the zero of these shifts is unsure by about that much, and those from the blank were mostly more negative than the measured ones. This layer's mean shift is negative from the blank and positive from the stack with no layer, so the calculation doesn't show which way it moves a threshold.", "threshold_shift_of_all_cells_V": {"mean": -0.227, "standard_error": 0.069, "cells": 107, "mean_from_the_stack_with_no_layer": 0.031}, "r2SCAN": {"vacuum_step_hafnia_less_silica_eV": -1.342, "slab_gap_eV": 2.029, "highest_filled_state_shares": {"Si": 0.0, "O": 0.95, "Hf": 0.04, "W": 0.0, "V": 0.0}, "lowest_empty_state_shares": {"Si": 0.01, "O": 0.3, "Hf": 0.02, "W": 0.26, "V": 0.41}, "threshold_shift_V": -0.077, "largest_force_left_eV_per_angstrom": 0.112, "dopants": {"V": {"effective_coordination_number": 3.72, "oxygen_bond_angstrom": 1.702, "share_of_its_oxygens_on_Si": 0.19, "share_of_its_oxygens_on_Hf": 0.5}, "W": {"effective_coordination_number": 4.87, "oxygen_bond_angstrom": 1.855, "share_of_its_oxygens_on_Si": 0.32, "share_of_its_oxygens_on_Hf": 0.37}}, "strongest_Bragg_peak_of_the_outermost": {"Hf": 1.0, "Si": 0.65}, "fewest_bonds_to_cut_to_part_the_films": 6, "Si_O_Si_bridges": 43, "oxygens_on_one_Si": 10, "O_O_bonds": 0}, "structure_from_the_learned_potentials": {"cell_angstrom": [10.5, 10.5, 30.0], "elements": "Si O O Si Si Si Si O O Si Si O Si O O O O O O Si O O Si O O O O Si O Si O Si O O O O O O Si O O O Si O Si O Si Si O Si O Si Si O O Si O O O O O O O Si O Si O O O O O O O O O Hf Hf Hf O O O Hf O Hf O Hf O Hf Hf Hf O O O Hf O O Hf Hf O O Hf Hf O O O Hf O O Hf O O Hf O O O O O Hf Hf O O Hf O O Hf O O Hf Hf O O O O O O O O O O O Hf O O O O O O O W O V O V O O O O V O O O W O O O V O O O O W W O O", "tags": "000110000011010101110110011001011111011101001111100011011110010010101010121212222212222122112112112121211122111211212122112212222111211211211122111111111111111111111111111111", "positions_angstrom": [[0.76, 0.581, 5.84], [4.452, 4.374, 8.006], [8.65, 3.185, 6.729], [4.34, 4.854, 11.813], [0.616, 5.212, 16.168], [4.683, 7.5, 6.54], [5.706, 1.906, 5.933], [0.191, 9.733, 6.547], [2.17, 0.05, 5.188], [8.631, 1.666, 6.14], [6.776, 6.507, 10.634], [3.567, 7.731, 10.627], [9.533, 9.768, 7.69], [2.896, 8.521, 13.22], [4.379, 6.017, 5.927], [8.166, 8.162, 17.505], [1.183, 1.844, 6.766], [2.016, 10.421, 10.686], [0.334, 2.433, 13.573], [9.948, 2.454, 12.211], [5.341, 3.475, 5.668], [5.77, 10.068, 9.212], [9.388, 5.01, 10.419], [3.704, 10.429, 7.443], [3.813, 7.754, 7.896], [4.596, 10.018, 11.463], [10.013, 6.486, 10.16], [9.352, 4.511, 7.333], [2.787, 3.875, 6.029], [2.87, 7.372, 12.084], [4.206, 8.718, 5.549], [7.316, 0.896, 12.836], [10.317, 10.259, 9.016], [4.177, 0.193, 14.254], [8.457, 2.013, 12.659], [7.212, 10.452, 11.519], [7.197, 1.58, 5.39], [6.491, 8.062, 11.078], [3.225, 4.338, 9.1], [9.936, 6.328, 15.849], [8.646, 0.603, 7.383], [3.624, 3.991, 10.63], [1.56, 3.396, 6.977], [2.054, 3.38, 8.522], [2.892, 7.383, 9.171], [3.443, 5.955, 12.547], [0.472, 7.672, 10.595], [3.445, 0.585, 11.033], [1.405, 8.042, 9.282], [7.62, 7.162, 7.688], [9.89, 1.242, 5.147], [4.726, 0.668, 8.473], [6.023, 9.604, 10.779], [3.32, 1.627, 12.264], [8.622, 8.436, 7.685], [0.39, 10.43, 10.506], [6.982, 6.673, 9.057], [3.939, 1.365, 9.688], [5.525, 5.616, 11.071], [9.582, 4.357, 8.929], [0.354, 4.46, 6.698], [10.323, 9.047, 11.171], [4.675, 0.869, 5.213], [4.265, 4.461, 6.382], [10.416, 1.309, 11.167], [3.661, 10.243, 5.818], [2.58, 5.81, 9.115], [8.454, 5.859, 7.104], [0.441, 8.221, 17.604], [5.608, 1.663, 7.55], [9.985, 3.913, 11.473], [6.298, 7.531, 6.801], [2.294, 7.12, 19.611], [6.444, 1.644, 24.851], [6.159, 10.239, 19.856], [5.006, 1.643, 23.325], [2.535, 8.437, 18.012], [10.261, 5.138, 23.321], [6.118, 10.392, 23.038], [8.888, 5.137, 24.789], [3.592, 6.898, 22.845], [10.256, 1.642, 23.322], [2.791, 2.711, 14.518], [5.003, 8.644, 23.331], [3.59, 10.396, 22.842], [7.591, 10.391, 24.423], [8.85, 3.383, 22.837], [6.366, 8.505, 18.704], [7.594, 6.89, 24.423], [7.594, 3.388, 24.421], [4.411, 6.79, 14.887], [2.366, 9.73, 19.563], [3.632, 8.648, 24.803], [4.111, 2.586, 17.477], [9.908, 5.226, 21.254], [8.844, 6.893, 22.838], [4.146, 0.031, 20.285], [5.914, 3.415, 20.264], [1.192, 8.643, 24.85], [0.837, 3.567, 20.018], [2.341, 6.893, 24.427], [9.206, 3.295, 20.619], [6.127, 3.391, 23.03], [9.142, 2.682, 18.613], [4.269, 0.963, 18.485], [2.712, 3.248, 20.902], [0.877, 3.39, 23.03], [6.449, 5.139, 24.85], [4.051, 6.809, 20.643], [0.469, 0.828, 18.638], [4.979, 4.993, 21.23], [2.343, 3.39, 24.424], [7.584, 4.61, 20.495], [4.823, 1.864, 21.17], [0.87, 6.892, 23.037], [4.54, 8.642, 21.295], [0.868, 10.394, 23.036], [7.923, 0.054, 20.844], [2.339, 10.394, 24.427], [8.884, 8.643, 24.793], [2.426, 5.266, 21.128], [8.101, 6.602, 20.835], [3.634, 1.643, 24.799], [3.599, 3.389, 22.841], [0.912, 5.62, 19.861], [6.119, 6.894, 23.039], [1.197, 5.14, 24.85], [10.255, 8.643, 23.323], [5.01, 5.14, 23.326], [7.024, 4.644, 15.449], [6.163, 6.834, 19.872], [10.424, 8.928, 21.24], [8.84, 10.393, 22.836], [2.304, 1.287, 21.018], [7.448, 2.074, 20.713], [6.444, 8.642, 24.853], [4.415, 8.532, 18.751], [5.225, 1.93, 15.6], [1.191, 1.646, 24.851], [2.206, 2.132, 16.74], [0.82, 0.018, 20.536], [3.805, 3.52, 19.266], [3.638, 5.142, 24.795], [8.884, 1.637, 24.796], [10.232, 1.12, 16.194], [6.106, 9.77, 16.742], [6.007, 6.691, 17.194], [7.352, 0.125, 14.283], [4.33, 2.186, 13.762], [9.609, 6.809, 19.432], [9.469, 1.175, 17.97], [8.666, 0.015, 18.974], [6.571, 0.573, 15.854], [6.141, 3.519, 18.21], [7.775, 8.545, 20.665], [0.199, 3.686, 15.835], [8.284, 5.455, 17.726], [2.845, 9.715, 14.528], [3.149, 6.681, 17.277], [0.648, 5.456, 17.795], [7.977, 5.501, 11.086], [0.996, 2.066, 15.342], [1.32, 7.065, 11.81], [1.934, 5.462, 15.286], [4.697, 3.864, 13.054], [3.6, 5.858, 15.879], [7.762, 1.258, 16.748], [4.525, 4.451, 16.482], [5.928, 1.695, 12.931], [1.561, 0.335, 14.48], [9.543, 7.073, 17.546], [6.627, 5.027, 17.046], [2.855, 9.193, 16.122], [9.92, 1.436, 21.205]]}, "structure_after_r2SCAN": {"cell_angstrom": [10.5, 10.5, 30.0], "elements": "Si O O Si Si Si Si O O Si Si O Si O O O O O O Si O O Si O O O O Si O Si O Si O O O O O O Si O O O Si O Si O Si Si O Si O Si Si O O Si O O O O O O O Si O Si O O O O O O O O O Hf Hf Hf O O O Hf O Hf O Hf O Hf Hf Hf O O O Hf O O Hf Hf O O Hf Hf O O O Hf O O Hf O O Hf O O O O O Hf Hf O O Hf O O Hf O O Hf Hf O O O O O O O O O O O Hf O O O O O O O W O V O V O O O O V O O O W O O O V O O O O W W O O", "tags": "000110000011010101110110011001011111011101001111100011011110010010101010121212222212222122112112112121211122111211212122112212222111211211211122111111111111111111111111111111", "positions_angstrom": [[0.76, 0.581, 5.84], [4.452, 4.374, 8.006], [8.65, 3.185, 6.729], [4.323, 4.926, 11.778], [0.652, 5.412, 15.988], [4.683, 7.5, 6.54], [5.706, 1.906, 5.933], [0.191, 9.733, 6.547], [2.17, 0.05, 5.188], [8.631, 1.666, 6.14], [6.774, 6.542, 10.631], [3.539, 7.764, 10.596], [9.533, 9.768, 7.69], [2.808, 8.619, 13.123], [4.379, 6.017, 5.927], [8.169, 8.317, 17.336], [1.183, 1.844, 6.766], [2.033, 10.439, 10.668], [0.395, 2.523, 13.448], [9.974, 2.511, 12.125], [5.341, 3.475, 5.668], [5.761, 10.064, 9.192], [9.368, 5.058, 10.392], [3.704, 10.429, 7.443], [3.813, 7.754, 7.896], [4.609, 10.051, 11.449], [9.95, 6.549, 10.106], [9.352, 4.511, 7.333], [2.787, 3.875, 6.029], [2.828, 7.416, 12.047], [4.206, 8.718, 5.549], [7.336, 0.959, 12.742], [10.324, 10.266, 9.003], [4.196, 0.285, 14.198], [8.49, 2.059, 12.575], [7.234, 10.489, 11.45], [7.197, 1.58, 5.39], [6.498, 8.092, 11.072], [3.215, 4.356, 9.087], [9.975, 6.525, 15.671], [8.646, 0.603, 7.383], [3.603, 4.038, 10.624], [1.56, 3.396, 6.977], [2.054, 3.38, 8.522], [2.868, 7.392, 9.148], [3.444, 6.023, 12.538], [0.446, 7.701, 10.556], [3.456, 0.61, 11.009], [1.384, 8.056, 9.244], [7.62, 7.162, 7.688], [9.89, 1.242, 5.147], [4.726, 0.668, 8.473], [6.029, 9.627, 10.76], [3.34, 1.689, 12.21], [8.622, 8.436, 7.685], [0.408, 10.459, 10.482], [6.989, 6.687, 9.057], [3.948, 1.395, 9.669], [5.498, 5.67, 11.01], [9.582, 4.357, 8.929], [0.354, 4.46, 6.698], [10.341, 9.084, 11.164], [4.675, 0.869, 5.213], [4.265, 4.461, 6.382], [10.444, 1.362, 11.091], [3.661, 10.243, 5.818], [2.554, 5.821, 9.082], [8.454, 5.859, 7.104], [0.443, 8.401, 17.452], [5.608, 1.663, 7.55], [9.999, 3.981, 11.432], [6.298, 7.531, 6.801], [2.266, 7.28, 19.479], [6.349, 1.82, 24.687], [6.127, 10.428, 19.749], [4.911, 1.819, 23.161], [2.535, 8.584, 17.905], [10.166, 5.315, 23.157], [6.023, 10.568, 22.874], [8.794, 5.313, 24.625], [3.497, 7.075, 22.682], [10.161, 1.819, 23.158], [2.836, 2.821, 14.436], [4.908, 8.82, 23.167], [3.495, 10.572, 22.679], [7.496, 10.568, 24.259], [8.755, 3.559, 22.674], [6.37, 8.678, 18.566], [7.499, 7.067, 24.259], [7.5, 3.564, 24.257], [4.447, 7.032, 14.793], [2.324, 9.858, 19.468], [3.538, 8.824, 24.639], [4.097, 2.773, 17.319], [9.86, 5.398, 21.085], [8.749, 7.069, 22.674], [4.115, 0.199, 20.119], [5.9, 3.583, 20.083], [1.097, 8.82, 24.686], [0.805, 3.73, 19.848], [2.246, 7.069, 24.264], [9.175, 3.464, 20.442], [6.032, 3.567, 22.866], [9.139, 2.904, 18.43], [4.224, 1.154, 18.334], [2.713, 3.415, 20.724], [0.782, 3.567, 22.866], [6.355, 5.315, 24.687], [4.032, 6.97, 20.481], [0.458, 1.005, 18.481], [4.917, 5.127, 21.071], [2.248, 3.567, 24.26], [7.553, 4.788, 20.304], [4.748, 2.069, 20.999], [0.775, 7.069, 22.873], [4.5, 8.804, 21.141], [0.773, 10.57, 22.873], [7.931, 0.201, 20.65], [2.244, 10.57, 24.263], [8.79, 8.819, 24.629], [2.38, 5.411, 20.976], [8.077, 6.76, 20.636], [3.539, 1.82, 24.635], [3.504, 3.566, 22.678], [0.893, 5.758, 19.694], [6.024, 7.07, 22.875], [1.102, 5.316, 24.686], [10.16, 8.82, 23.159], [4.915, 5.316, 23.162], [7.036, 4.849, 15.258], [6.099, 6.97, 19.727], [10.216, 9.194, 21.06], [8.746, 10.57, 22.672], [2.251, 1.473, 20.855], [7.422, 2.234, 20.516], [6.35, 8.818, 24.689], [4.406, 8.755, 18.63], [5.267, 2.057, 15.478], [1.097, 1.822, 24.688], [2.173, 2.328, 16.659], [0.781, 0.21, 20.368], [3.788, 3.723, 19.069], [3.543, 5.318, 24.631], [8.789, 1.814, 24.632], [10.209, 1.301, 16.032], [6.14, 9.954, 16.676], [6.009, 6.849, 17.05], [7.365, 0.199, 14.19], [4.367, 2.27, 13.673], [9.624, 6.965, 19.257], [9.468, 1.39, 17.797], [8.599, 0.254, 18.752], [6.597, 0.72, 15.731], [6.147, 3.69, 18.037], [7.752, 8.686, 20.242], [0.249, 3.886, 15.631], [8.301, 5.63, 17.549], [2.84, 9.819, 14.429], [3.224, 6.824, 17.213], [0.675, 5.623, 17.614], [7.963, 5.526, 11.091], [1.016, 2.228, 15.23], [1.293, 7.046, 11.748], [1.989, 5.698, 15.147], [4.749, 3.952, 13.004], [3.65, 6.065, 15.768], [7.765, 1.488, 16.568], [4.548, 4.612, 16.282], [5.949, 1.772, 12.807], [1.581, 0.455, 14.427], [9.554, 7.249, 17.378], [6.644, 5.201, 16.88], [2.87, 9.26, 15.998], [9.866, 1.618, 21.046]]}, "notes_on_the_results": {"note": "This is one small cell. Its step scatters from cell to cell by 0.6 to 1.2 V, depending on the layer, so only the mean of many is a prediction. A state's shares are as the DFT code divides it among the atoms, and another division would give other shares. In 26 of the 107 cells in the mean, cutting 3 bonds or fewer would part the two films. The other 81 have a mean shift of −0.27 ± 0.08 V."}, "run_times": ["melt and quench of 2 cells with the learned potential PET-MAD, 64 runs (174 atoms): 2,150 to 5,982 s each on 4 vCPUs (AMD EPYC, Intel Xeon).", "r²SCAN relaxation, 128 runs (174 atoms): 134 to 1,128 s each on 16 vCPUs (AMD EPYC, Intel Xeon).", "HSE06 single point (174 atoms): 727 s on 16 vCPUs (AMD EPYC)."]}